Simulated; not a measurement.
{"formula": "SrCa4Se5", "space_group": "C2/m", "property": "large polarons", "method": {"name": "r²SCAN+rVV10, by Fröhlich's model and Feynman's solution of it, from the band masses, the Born charges and the vibrations at Γ, with the response to a field in r²SCAN", "program": "dft", "known_error": "In our tests on six simple semiconductors and halides, the electrons' coupling lay within 20% of the value that follows from measurements in five (listed by Devreese, arXiv:cond-mat/0004497) and was half of it in CuCl (whose measured phonon we took from memory), and holes, edges of d or f bands and compounds of Pb, Bi or Po weren't tested."}, "notes": ["Spin–orbit coupling is left out. Where an edge is made of the levels of Se, other than s levels, it can change that carrier's mass severalfold, and the other values change with the mass.", "Masses are in electron masses, at the polar phonons' energy from each band edge, and α is the Fröhlich coupling. The model leaves out short-range forces, which can trap a carrier whatever its α.", "Here k is in the reciprocal vectors of the cell that is given.", "The remaining notes are on the crystal's structure and ground state.", "The gap in r²SCAN+rVV10 is typically 20 to 30% too narrow, by our tests."], "caution": "Some of these results are doubtful; see the notes after them.", "values": {"electron_frohlich_coupling": null, "electron_polaron_binding_meV": null, "electron_polaron_mass_m_e": null, "hole_frohlich_coupling": 1.74, "hole_polaron_binding_meV": 56, "hole_polaron_mass_m_e": 1.0, "mean_longitudinal_polar_phonon_meV": 31}, "structure": {"cell": {"a": 14.016, "b": 4.225, "c": 10.356, "beta": 119.49}, "sites": [["Sr", "2a", 0, 0, 0], ["Ca", "4i", 0.2005, 0, 0.7968], ["Ca", "4i", 0.4012, 0, 0.5994], ["Se", "2c", 0, 0, 0.5], ["Se", "4i", 0.203, 0, 0.3069], ["Se", "4i", 0.3953, 0, 0.1047]], "relaxed_in": "r²SCAN+rVV10", "starting_structure": "a calculated one from the Alexandria database"}, "ground_state": {"method": "r²SCAN+rVV10", "program": "dft", "energy_above_hull_meV_per_atom": 9, "magnetic_order": "none"}, "notes_on_the_results": {"notes": ["ε∞ is 5.04 and ε₀ is 10.8, and 1/ε∞ − 1/ε₀, as a mean over directions, is 0.106. The longitudinal polar modes that screen most lie at about 32 meV.", "Electrons, at the zone-boundary point k = (1, 0, 0): the conductivity mass is 0.39, and α uses ⟨√m⟩² = 0.44. Summed over the polar modes, α is 1.46, and with a mean phonon of 31 meV the length √(ħ/2mω) is 16.7 Å. The polaron is bound by 46.6 meV, and its mass is 0.53. With the band's anisotropy, the coupling is taken to add to the polaron's mass as α = 1.65 would in a round band. By direction and band, the masses run from about 0.29 to 1.3 or more, so one mass stands for them only roughly. None of these numbers for the electrons counts as a value, since in r²SCAN+rVV10 another valley at the zone-boundary point k = (0.5, 0.5, 0), or a flat stretch of the band, lies within 0.05 eV of their edge, and the model leaves that out.", "Holes, at Γ: the conductivity mass is 0.72, and α uses ⟨√m⟩² = 0.62, over 3 bands. Summed over the polar modes, α is 1.74, and with a mean phonon of 31 meV the length √(ħ/2mω) is 14.0 Å. The polaron is bound by 55.9 meV, and its mass is 1.0. The bands' mixing, which is left out, would make the polaron heavier. By direction and band, the masses run from about 0.21 to 1.0 or more, so one mass stands for them only roughly."]}, "run_times": {"this_property": ["r²SCAN+rVV10 finite-difference Γ-point phonons with their ground state (10 atoms, 36 k-points): 50 s on 16 vCPUs (AMD EPYC).", "r²SCAN DFPT permittivity and Born charges with their ground state (10 atoms, 36 k-points, further k-points of its own for the field's response): 21 s on 16 vCPUs (AMD EPYC).", "r²SCAN+rVV10 single point with band energies, 2 runs (10 atoms, 36 k-points, bands at 105 k-points): 9 to 12 s each on 16 vCPUs (AMD EPYC).", "r²SCAN+rVV10 single point with band energies, 2 runs (10 atoms, 36 k-points, bands at 22 k-points): 14 to 16 s each on 4 vCPUs (AMD EPYC).", "Together these used 27 vCPU-minutes."]}}